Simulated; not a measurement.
{"formula": "Ca2LaZn4Si4", "space_group": "Immm", "property": "vacancy", "of": {"defect": "Zn vacancy", "site": ["Zn", "4j", 0.5, 0, 0.2503], "charge": 0}, "method": {"name": "r²SCAN supercell, relaxed in a fixed cell", "program": "dft", "known_error": "In 25 pure metals the vacancy's energy was 0.3 eV from the measured one on average and up to 1.1 eV off; no alloy or metallic compound was checked, and of magnetic compounds only two oxides, whose O vacancies were 0.3 and 0.9 eV too high."}, "notes": ["It is in a supercell of 55 atoms that repeats every 9.4 Å.", "Its cell was run without spin, so no moment was looked for.", "In the compound the chemical potential of Zn is at most its element's, and wherever it is lower, the vacancy costs less by as much.", "An element's sites are numbered in the order in which the structure lists them."], "values": {"formation_energy_with_its_atom_put_in_its_element_eV": 0.99, "the_same_with_no_atom_moved_eV": 1.13, "element_as": "hcp Zn (space group P6_3/mmc)", "change_of_net_moment_muB": null}, "structure": {"cell": {"a": 4.168, "b": 4.25, "c": 24.757}, "sites": [["Ca", "4i", 0, 0, 0.1474], ["La", "2b", 0, 0.5, 0.5], ["Zn", "4i", 0, 0, 0.4036], ["Zn", "4j", 0.5, 0, 0.2503], ["Si", "4i", 0, 0, 0.3076], ["Si", "4j", 0.5, 0, 0.4521]], "relaxed_in": "r²SCAN", "starting_structure": "a calculated one from the Open Quantum Materials Database"}, "ground_state": {"method": "r²SCAN", "program": "dft", "energy_above_hull_meV_per_atom": 14, "magnetic_order": "none"}, "notes_on_the_results": {"notes": ["Of the sites that DFT relaxed, the cheapest is Zn2.", "Relaxing moves the nearest atoms: 4 Si by 0.01 Å outwards on average; 4 Zn by 0.06 Å inwards.", "A learned potential (PET-OMat) gave DFT its first guesses, and found no other low minimum by pushing the atoms around this vacancy. Also relaxed: Zn1, 0.18 eV higher (its largest move is La's 0.12 Å). That comparison is only on the relaxation's coarser k-points."]}, "run_times": {"this_property": ["The learned potential PET-OMat, relaxations of a supercell with a vacancy (54 atoms, 2 defect positions): 40 s on 16 vCPUs (Intel Xeon).", "r²SCAN relaxation in a fixed cell, 3 runs (18 k-points): from 33 s (55 atoms, 4 steps) to 55 s (54 atoms, 4 steps) on 16 vCPUs (AMD EPYC), summing to 2.2 min.", "r²SCAN single point, 4 runs: from 27 s (54 atoms, 18 k-points) to 2.8 min (54 atoms, 144 k-points) on 16 vCPUs (AMD EPYC), summing to 4.3 min.", "r²SCAN single point (11 atoms, 90 k-points): 13 s on 4 vCPUs (AMD EPYC).", "Together these used 1.9 vCPU-hours.", "Its runs, timed or not, include those on the perfect crystal, but not any shared ones behind its element's energy."]}}